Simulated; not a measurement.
{"material": "amorphous SiO₂/largely crystalline HfO₂ with an oxide layer of 75% Sc and 25% P", "family": "dipole layers between amorphous silica and largely crystalline hafnia", "design": {"dopant": "P", "codopant": "Sc", "share": 75}, "added_cations_1e14_per_cm2": {"P": 1.81, "Sc": 5.44}, "method": "Learned potentials made this structure. NEP89 quenched the two films, and PET-MAD relaxed them, and then, with every mass set to 25 u, melted the middle of the stack at 5000 K, held it at 3200 K for 4.5 ps, cooled it to 1400 K in 9 ps and then to 100 K, and relaxed it. r²SCAN at 500 eV (PAW, Γ point, dipole correction) then relaxed it for up to 12 steps, towards 0.12 eV/Å. Atoms tagged 0 stayed where the potentials put them, and those tagged 2 moved as one body. The undoped stacks' and crystalline oxides' values were calculated beforehand in the DFT code, with the same PAW files. A threshold shift is the vacuum step of a blank, which is the same stack with a layer of HfO₂, less this stack's. In trials with P alone, no chain of bonds joined the silica to the hafnia in 3 of 16 cells. The shift of such a cell is that of two separate faces with the oxide between them, and not of a bonded gate stack.", "check_against_measurements": "This method missed its check: for six elements, differences between mean shifts were 0.32 V off, where 0.25 was allowed and predicting no change gives 0.44. That supports a large change's direction, and not its size. The other quantities are unchecked. No measured shift was compared for P. Measured with Sc alone, in other stacks: −0.05 V for a whole film of its oxide, with fixed charge taken out (Adachi et al., ECS Transactions 11(4), 157, 2007).", "limits": "There is no silicon channel, gate metal or fixed charge, and the layer was put at the interface by hand. The potentials have no explicit long-range electrostatics. PET-MAD's energies favour large dipoles more than r²SCAN's do, so it probably exaggerates differences between layers. The slab's free faces can set its gap. The melt's height is fixed by an assumed volume for each oxide, which the added thickness mostly repeats.", "note": "This is one small glass. Its step scatters from glass to glass by 0.6 to 1.2 V, depending on the layer, so only the mean of many is a prediction. A state's shares are as the DFT code divides it among the atoms, and another division would give other shares.", "zero_of_the_shifts": "The blank only adds HfO₂ to HfO₂, which should shift nothing, yet its vacuum step lies 0.26 ± 0.05 V from that of the stack with no layer, for an unknown cause. So the zero of these shifts is unsure by about that much, and those from the blank were mostly more negative than the measured ones. This layer's mean shift is negative from the blank and positive from the stack with no layer, so the calculation doesn't show which way it moves a threshold.", "threshold_shift_of_all_cells_V": {"mean": -0.219, "standard_error": 0.077, "cells": 128, "mean_from_the_stack_with_no_layer": 0.046}, "r2SCAN": {"vacuum_step_hafnia_less_silica_eV": -1.031, "slab_gap_eV": 4.359, "highest_filled_state_shares": {"O": 0.94, "Si": 0.0, "Hf": 0.05, "Sc": 0.0, "P": 0.0}, "lowest_empty_state_shares": {"O": 0.39, "Si": 0.0, "Hf": 0.6, "Sc": 0.01, "P": 0.0}, "threshold_shift_V": 0.056, "largest_force_left_eV_per_angstrom": 0.087, "dopants": {"P": {"effective_coordination_number": 3.98, "oxygen_bond_angstrom": 1.53, "share_of_its_oxygens_on_Si": 0.25, "share_of_its_oxygens_on_Hf": 0.62}, "Sc": {"effective_coordination_number": 4.98, "oxygen_bond_angstrom": 2.097, "share_of_its_oxygens_on_Si": 0.21, "share_of_its_oxygens_on_Hf": 0.67}}, "Si_O_Si_bridges": 45, "oxygens_on_one_Si": 6, "O_O_bonds": 0}, "structure_from_the_learned_potentials": {"cell_angstrom": [10.5, 10.5, 29.0], "elements": "O O O O O O Si O Si Si Si O O O O O Si Si Si O O O O O O Si Si Si O O O Si O O O O Si O O O O Si O O O O Si Si O O Si Si O O Si O O O O O Si Si Si Si O O O Si O O O Si O O Hf O O Hf O Hf O O O Hf O Hf O O O O Hf O Hf Hf Hf Hf O O O O O O Hf O O O Hf O Hf O O O O Hf O O Hf Hf O O O Hf O O Hf O Hf O O O Hf Hf O O O Hf Hf O O O O Hf O O Sc O P O O O O O O O O O O Sc Sc Sc O P Sc O Sc O", "tags": "1011100110110100010100100110001000010111100100001000111100111110010101012111221222212211122121112112112221111211222212122112211221112212211122211111111111111111111111", "positions_angstrom": [[8.036, 2.376, 10.093], [5.072, 6.774, 6.417], [4.745, 7.001, 9.775], [7.004, 6.867, 13.37], [1.832, 8.997, 12.111], [7.881, 7.636, 6.08], [1.552, 8.604, 6.422], [5.953, 9.117, 10.591], [4.116, 5.522, 9.724], [4.148, 9.952, 6.255], [7.267, 9.945, 11.058], [3.058, 5.681, 10.975], [2.979, 3.093, 6.324], [4.191, 2.504, 12.085], [3.766, 5.393, 8.147], [9.77, 1.144, 8.512], [4.413, 2.364, 6.556], [3.102, 9.011, 13.152], [8.202, 1.289, 8.915], [5.011, 4.243, 10.183], [1.189, 4.68, 7.906], [5.832, 3.13, 6.248], [1.854, 1.135, 11.957], [2.469, 7.542, 7.287], [9.342, 5.638, 5.359], [10.346, 5.709, 11.078], [3.498, 1.063, 11.79], [9.357, 4.074, 5.805], [6.7, 7.83, 8.272], [0.802, 9.751, 7.286], [0.802, 6.592, 10.043], [0.252, 5.694, 8.767], [4.373, 0.968, 5.708], [9.897, 6.681, 7.767], [2.63, 5.498, 5.824], [7.184, 6.823, 10.64], [3.447, 0.871, 8.709], [9.113, 2.422, 12.704], [0.606, 10.106, 10.066], [6.725, 3.376, 12.054], [9.327, 6.539, 11.987], [7.42, 2.819, 6.528], [1.883, 1.278, 8.526], [4.903, 5.063, 12.662], [0.444, 3.66, 5.718], [4.423, 2.023, 8.144], [1.805, 4.212, 6.449], [0.62, 0.262, 8.525], [7.13, 0.777, 11.942], [3.784, 10.035, 7.847], [9.432, 7.019, 6.226], [6.34, 7.835, 6.694], [3.994, 10.344, 12.747], [9.8, 4.813, 9.824], [6.152, 7.724, 9.78], [2.597, 5.514, 13.573], [8.34, 2.939, 5.119], [7.462, 1.465, 7.461], [3.912, 7.612, 12.802], [3.8, 0.647, 10.256], [5.208, 3.746, 11.743], [7.837, 7.194, 12.076], [3.654, 6.066, 12.449], [3.541, 6.37, 6.872], [8.438, 3.956, 7.204], [7.888, 10.343, 9.611], [2.795, 9.296, 5.55], [7.852, 2.263, 11.737], [5.598, 9.187, 6.13], [8.087, 8.868, 12.039], [0.24, 7.899, 5.683], [0.912, 10.27, 11.672], [7.774, 3.087, 21.862], [3.383, 9.916, 17.815], [2.712, 6.532, 19.791], [8.452, 5.35, 15.669], [7.773, 10.088, 21.863], [3.935, 1.333, 22.36], [0.549, 2.689, 18.079], [1.27, 6.582, 23.455], [7.818, 1.335, 23.82], [10.302, 6.584, 22.061], [10.301, 3.084, 22.063], [7.479, 3.197, 19.781], [2.565, 4.833, 23.831], [1.27, 3.082, 23.455], [1.277, 8.168, 19.759], [6.53, 5.127, 19.45], [8.364, 1.37, 20.089], [7.817, 4.835, 23.818], [6.525, 3.082, 23.449], [3.778, 8.408, 20.165], [9.187, 4.833, 22.347], [10.308, 4.535, 18.593], [7.708, 3.581, 16.162], [7.566, 9.974, 19.691], [0.124, 1.333, 23.875], [1.194, 5.318, 19.612], [8.787, 9.92, 18.128], [5.378, 1.332, 23.881], [5.867, 10.424, 18.799], [5.169, 0.871, 16.224], [1.271, 10.082, 23.455], [0.123, 4.834, 23.877], [2.524, 6.586, 21.873], [8.478, 3.494, 18.066], [10.038, 6.577, 16.003], [8.969, 4.752, 20.239], [4.529, 1.28, 18.2], [10.3, 10.082, 22.064], [5.911, 7.888, 16.514], [3.553, 1.098, 19.981], [5.048, 10.083, 22.068], [6.524, 6.582, 23.448], [2.565, 1.336, 23.832], [5.377, 8.332, 23.88], [4.854, 4.69, 18.296], [9.188, 1.333, 22.348], [0.858, 10.343, 18.321], [2.522, 3.087, 21.872], [7.775, 6.586, 21.862], [7.852, 6.587, 19.746], [3.926, 6.518, 18.128], [2.565, 8.335, 23.829], [3.937, 8.332, 22.358], [8.998, 8.365, 20.233], [10.279, 8.587, 18.525], [5.377, 4.832, 23.88], [7.817, 8.334, 23.817], [0.698, 5.004, 16.802], [2.439, 9.921, 19.686], [1.704, 3.163, 16.544], [0.123, 8.331, 23.877], [5.048, 3.082, 22.068], [8.731, 7.908, 15.231], [6.524, 10.081, 23.45], [9.188, 8.332, 22.347], [9.314, 6.575, 18.168], [6.595, 8.051, 19.39], [3.496, 3.204, 17.471], [5.049, 6.582, 22.066], [3.935, 4.832, 22.359], [2.522, 10.089, 21.873], [3.907, 4.944, 20.202], [1.787, 9.886, 16.259], [9.582, 2.658, 15.689], [1.169, 4.95, 13.599], [1.684, 1.367, 15.774], [10.224, 10.442, 12.772], [6.61, 2.422, 14.85], [7.093, 10.422, 14.799], [5.726, 2.76, 18.902], [0.678, 4.75, 12.144], [2.62, 9.106, 14.675], [7.531, 1.416, 16.826], [0.339, 6.025, 14.248], [0.658, 8.109, 16.765], [9.655, 1.155, 17.167], [5.024, 8.414, 18.099], [6.907, 6.736, 15.369], [10.002, 0.076, 15.445], [6.562, 1.079, 15.63], [8.812, 9.574, 14.184], [1.241, 3.607, 14.319], [10.433, 1.758, 14.098], [6.081, 4.766, 16.66]]}, "structure_after_r2SCAN": {"cell_angstrom": [10.5, 10.5, 29.0], "elements": "O O O O O O Si O Si Si Si O O O O O Si Si Si O O O O O O Si Si Si O O O Si O O O O Si O O O O Si O O O O Si Si O O Si Si O O Si O O O O O Si Si Si Si O O O Si O O O Si O O Hf O O Hf O Hf O O O Hf O Hf O O O O Hf O Hf Hf Hf Hf O O O O O O Hf O O O Hf O Hf O O O O Hf O O Hf Hf O O O Hf O O Hf O Hf O O O Hf Hf O O O Hf Hf O O O O Hf O O Sc O P O O O O O O O O O O Sc Sc Sc O P Sc O Sc O", "tags": "1011100110110100010100100110001000010111100100001000111100111110010101012111221222212211122121112112112221111211222212122112211221112212211122211111111111111111111111", "positions_angstrom": [[8.008, 2.4, 10.045], [5.072, 6.774, 6.417], [4.747, 6.99, 9.771], [6.902, 6.818, 13.199], [1.913, 8.962, 11.987], [7.881, 7.636, 6.08], [1.552, 8.604, 6.422], [5.944, 9.105, 10.577], [4.133, 5.507, 9.712], [4.148, 9.952, 6.255], [7.256, 9.94, 11.026], [3.073, 5.659, 10.952], [2.979, 3.093, 6.324], [4.217, 2.483, 12.059], [3.766, 5.393, 8.147], [9.77, 1.144, 8.512], [4.413, 2.364, 6.556], [3.151, 8.977, 13.064], [8.202, 1.289, 8.915], [5.024, 4.227, 10.158], [1.189, 4.68, 7.906], [5.832, 3.13, 6.248], [1.877, 1.098, 11.934], [2.469, 7.542, 7.287], [9.342, 5.638, 5.359], [10.334, 5.717, 11.036], [3.524, 1.042, 11.775], [9.357, 4.074, 5.805], [6.7, 7.83, 8.272], [0.802, 9.751, 7.286], [0.803, 6.603, 10.022], [0.252, 5.694, 8.767], [4.373, 0.968, 5.708], [9.897, 6.681, 7.767], [2.63, 5.498, 5.824], [7.228, 6.812, 10.543], [3.447, 0.871, 8.709], [9.148, 2.397, 12.587], [0.616, 10.071, 10.027], [6.755, 3.398, 12.001], [9.322, 6.529, 11.959], [7.42, 2.819, 6.528], [1.883, 1.278, 8.526], [4.916, 5.024, 12.647], [0.444, 3.66, 5.718], [4.423, 2.023, 8.144], [1.805, 4.212, 6.449], [0.62, 0.262, 8.525], [7.123, 0.782, 11.888], [3.784, 10.035, 7.847], [9.432, 7.019, 6.226], [6.34, 7.835, 6.694], [4.043, 10.321, 12.712], [9.775, 4.823, 9.793], [6.148, 7.717, 9.766], [2.624, 5.492, 13.52], [8.34, 2.939, 5.119], [7.462, 1.465, 7.461], [3.975, 7.586, 12.743], [3.821, 0.631, 10.242], [5.226, 3.724, 11.715], [7.832, 7.178, 11.993], [3.692, 6.044, 12.413], [3.541, 6.37, 6.872], [8.438, 3.956, 7.204], [7.887, 10.338, 9.589], [2.795, 9.296, 5.55], [7.852, 2.262, 11.683], [5.598, 9.187, 6.13], [8.085, 8.851, 11.979], [0.24, 7.899, 5.683], [0.957, 10.222, 11.615], [7.62, 3.086, 21.495], [3.22, 9.938, 17.501], [2.578, 6.538, 19.427], [8.416, 5.288, 15.326], [7.62, 10.088, 21.496], [3.781, 1.333, 21.992], [0.466, 2.67, 17.854], [1.116, 6.582, 23.087], [7.664, 1.335, 23.452], [10.148, 6.584, 21.693], [10.147, 3.084, 21.695], [7.336, 3.19, 19.426], [2.411, 4.832, 23.463], [1.116, 3.082, 23.088], [1.143, 8.173, 19.422], [6.406, 5.123, 19.066], [8.258, 1.362, 19.698], [7.663, 4.834, 23.45], [6.371, 3.081, 23.082], [3.637, 8.411, 19.802], [9.034, 4.833, 21.98], [10.199, 4.505, 18.323], [7.655, 3.545, 15.826], [7.404, 9.958, 19.341], [-0.03, 1.332, 23.508], [1.046, 5.335, 19.347], [8.625, 9.877, 17.794], [5.224, 1.331, 23.513], [5.712, 10.434, 18.468], [5.048, 0.864, 15.91], [1.117, 10.081, 23.088], [-0.031, 4.833, 23.509], [2.37, 6.586, 21.506], [8.383, 3.459, 17.737], [9.946, 6.549, 15.764], [8.809, 4.754, 19.893], [4.384, 1.299, 17.872], [10.146, 10.082, 21.696], [5.825, 7.872, 16.255], [3.412, 1.106, 19.648], [4.894, 10.082, 21.7], [6.37, 6.581, 23.081], [2.411, 1.336, 23.464], [5.223, 8.331, 23.513], [4.731, 4.706, 17.941], [9.034, 1.333, 21.98], [0.676, 10.368, 18.046], [2.369, 3.087, 21.505], [7.621, 6.586, 21.495], [7.7, 6.59, 19.395], [3.774, 6.51, 17.754], [2.411, 8.334, 23.462], [3.783, 8.332, 21.99], [8.848, 8.353, 19.884], [10.134, 8.575, 18.212], [5.223, 4.832, 23.513], [7.663, 8.334, 23.45], [0.612, 4.982, 16.561], [2.288, 9.934, 19.36], [1.594, 3.148, 16.295], [-0.031, 8.331, 23.51], [4.894, 3.082, 21.7], [8.624, 7.871, 15.034], [6.371, 10.081, 23.082], [9.034, 8.332, 21.98], [9.182, 6.557, 17.845], [6.438, 8.052, 19.071], [3.401, 3.21, 17.159], [4.895, 6.581, 21.698], [3.781, 4.832, 21.992], [2.369, 10.088, 21.506], [3.783, 4.956, 19.826], [1.621, 9.9, 16.005], [9.557, 2.623, 15.492], [1.187, 4.962, 13.469], [1.651, 1.376, 15.469], [10.256, 10.364, 12.688], [6.541, 2.366, 14.543], [7.008, 10.366, 14.59], [5.595, 2.76, 18.56], [0.722, 4.739, 12.016], [2.598, 9.043, 14.551], [7.402, 1.417, 16.56], [0.364, 6.07, 14.054], [0.559, 8.097, 16.489], [9.511, 1.168, 17.033], [4.864, 8.43, 17.774], [6.794, 6.648, 15.172], [9.973, 0.055, 15.319], [6.458, 1.049, 15.36], [8.765, 9.556, 14.068], [1.199, 3.611, 14.16], [10.469, 1.682, 13.958], [6.025, 4.78, 16.31]]}, "run_times": ["melt and quench of 2 cells with the learned potential PET-MAD, 64 runs (166 atoms): 2,189 to 5,757 s each on 4 vCPUs (AMD EPYC, Intel Xeon).", "r²SCAN relaxation, 128 runs (166 atoms): 149 to 872 s each on 16 vCPUs (AMD EPYC, Intel Xeon).", "HSE06 single point, 4 runs (166 atoms): 520 to 951 s each on 16 vCPUs (AMD EPYC, Intel Xeon)."]}